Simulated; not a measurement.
{"formula": "Rb2ReClF5", "space_group": "I4mm", "property": "effective masses", "method": {"name": "r²SCAN without spin–orbit coupling or phonons, as the bare bands' conductivity masses, averaged over each edge's carriers at 300 K", "program": "The DFT code and BoltzTraP2 26.3.1"}, "notes": ["A carrier's mass is the harmonic mean over directions.", "The distance to the next band is the least at one k-point, among the states within 0.1 eV of the edge.", "Spin–orbit coupling on its heavy atoms can change the masses markedly.", "The moments are held in their order, which a real crystal may have lost at 300 K. Another order, even of nearly the same energy, can halve or double a heavy mass.", "Values are capped at 50 mₑ. A heavier mass is only rough, and the interpolation's noise can make it far too light.", "The remaining notes are on the crystal's structure and ground state.", "With spin–orbit coupling a gap in r²SCAN is usually too narrow, so it needn't be nearer the real one than the gap without.", "The magnetic orders were compared without spin–orbit coupling, which is strong on Re, and can change which is lowest.", "r²SCAN can choose the wrong magnetic order, or give one to a crystal that really has none."], "caution": "Some of these results are doubtful; see the notes after them.", "values": {"electron_mass_mₑ": "over 50", "electron_masses_by_direction_mₑ": {"in the ab plane": "over 50", "along c": "over 50"}, "electron_density_of_states_mass_mₑ": 33, "effective_density_of_conduction_states_at_300_K_per_cm3": 4.8e+21, "distance_to_the_next_conduction_band_of_its_spin_eV": 0.0, "hole_mass_mₑ": 32, "hole_masses_by_direction_mₑ": {"in the ab plane": 21, "along c": "over 50"}, "hole_density_of_states_mass_mₑ": 15, "effective_density_of_valence_states_at_300_K_per_cm3": 1.5e+21, "distance_to_the_next_valence_band_of_its_spin_eV": 0.06}, "structure": {"cell": {"a": 6.535, "c": 8.417}, "sites": [["Rb", "4b", 0, 0.5, 0], ["Re", "2a", 0, 0, 0.2416], ["Cl", "2a", 0, 0, 0.9627], ["F", "2a", 0, 0, 0.4736], ["F", "8c", 0.2122, 0.2122, 0.2461]], "relaxed_in": "r²SCAN", "starting_structure": "a calculated one from the Alexandria database"}, "ground_state": {"method": "r²SCAN", "program": "dft", "energy_above_hull_meV_per_atom": 40, "magnetic_order": "antiferromagnetic"}, "notes_on_the_results": {"notes": ["Electrons: 230 mₑ in the ab plane and 77 along c, with a harmonic mean of 140. Their density-of-states mass, with all bands and valleys, is 33.0 mₑ. At the edge's own wavevector, the next band of its spin lies 0.01 eV higher. Among the states within 0.1 eV of the edge, that vertical distance falls to zero.", "Holes: 21.2 mₑ in the ab plane and over 36000 along c, with a harmonic mean of 31.8. Their density-of-states mass, with all bands and valleys, is 15.1 mₑ. At the edge's own wavevector, the next band of its spin lies 0.19 eV lower. Among the states within 0.1 eV of the edge, that vertical distance falls to about 0.06 eV.", "The magnetic cell is twice as large as the crystal's primitive cell. That folds the bands, so the next band can be the same one, brought from another wavevector.", "The remaining notes are on the crystal's structure and ground state.", "Without a U, the gap in r²SCAN of a compound with moments on an open d shell can be several times too narrow."], "on_the_method": {"known_error": "We have no test on magnets or on bands as narrow as its electrons' and holes', whose masses depend strongly on the functional, and whose real carriers often hop as small polarons."}}, "run_times": {"this_property": ["r²SCAN single point with band energies, 4 runs (18 atoms, 96 k-points, spin-polarised): from 23 s (bands at 24 k-points) to 2.5 min (bands at 320 k-points) on 16 vCPUs (Intel Xeon), summing to 5.1 min.", "r²SCAN single point with band energies (18 atoms, 96 k-points, bands at 1 k-point, spin-polarised): 42 s on 4 vCPUs (Intel Xeon).", "BoltzTraP2, band interpolation and Boltzmann transport (18 atoms, 12 bands, 24 irreducible k-points): 4 s on 4 vCPUs (AMD EPYC).", "Together these used 85 vCPU-minutes."]}}